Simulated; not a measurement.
{"formula": "MgO", "space_group": "Fm-3m", "property": "relaxed structure and ground state", "method": {"name": "revPBE", "program": "dft", "in_general": "The crystal is relaxed with density functional theory in a plane-wave PAW code, using revPBE, a GGA functional, with spin. DFT starts from a learned potential's guess (PET-MAD or PET-OMat) where that lies near the starting structure, and from the starting structure too where the guess goes far. A few collinear magnetic orders are tried wherever a moment survives, and the relaxation keeps the starting symmetry unless such an order lowers it. All this is at 0 K, for perfectly ordered crystals, without zero-point energy, spin–orbit coupling, a Hubbard U or long-range dispersion forces."}, "structure": {"cell": {"a": 4.289}, "sites": [["Mg", "4a", 0, 0, 0], ["O", "4b", 0.5, 0.5, 0.5]], "relaxed_in": "revPBE", "starting_structure": "a measured one from the Crystallography Open Database", "before_relaxation": {"space_group": "Fm-3m", "cell": {"a": 4.212}, "sites": [["Mg", "4a", 0, 0, 0], ["O", "4b", 0.5, 0.5, 0.5]]}}, "values": {"volume_Å3_per_atom": 9.86, "density_g_per_cm3": 3.39, "formation_energy_eV_per_atom": -2.528, "band_gap_eV": 4.33, "least_direct_gap_eV": 4.33, "magnetic_order": "none"}, "measured": ["Measured at 298 K: a = 4.212 Å (Fiquet et al., Physics and Chemistry of Minerals, 1999; COD 9006768). The relaxed volume is 5.6% larger."], "notes_on_the_results": {"notes": ["Relaxed MgO: space group Fm-3m, 2 atoms in the primitive cell, 9.86 Å³ per atom, 3.39 g/cm³", "Neighbours: Mg has 6 O at 2.14 Å [MgO₆ octahedron]. O has 6 Mg at 2.14 Å. The shortest Mg–Mg distance is 3.03 Å.", "Formation energy: −2.528 eV per atom, from hcp Mg (space group P6_3/mmc) and O₂ molecules.", "Magnetism: no moments survive from a start with parallel spins.", "Band gap (revPBE): 4.33 eV, direct, at Γ."]}, "run_times": {"this_calculation": ["revPBE single point, 2 runs (2 atoms): 1 s (8×8×8 k-mesh, spin-polarised) and 3 s (12×12×12 k-mesh) on 4 vCPUs (Intel Xeon).", "revPBE relaxation (2 atoms, 8×8×8 k-mesh, 5 steps): 6 s on 4 vCPUs (Intel Xeon).", "revPBE single point with band energies, 2 runs (2 atoms, 432 k-points): 1 s (bands at 108 k-points) and 1 s (bands at 2 k-points) on 4 vCPUs (Intel Xeon).", "Together these used 48 vCPU-seconds."]}}